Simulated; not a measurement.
{"formula": "C12H20Cl2N2O2Pd", "space_group": "P2_1", "property": "effective masses", "method": {"name": "r²SCAN+rVV10 without spin–orbit coupling or phonons, as the bare bands' conductivity masses, averaged over each edge's carriers at 300 K", "program": "The DFT code and BoltzTraP2 26.3.1"}, "notes": ["A carrier's mass is the harmonic mean over directions.", "The distance to the next band is the least at one k-point, among the states within 0.1 eV of the edge.", "A density-of-states mass gives the effective density of states at 300 K, and can lie under the conductivity mass where a band isn't parabolic.", "Values are capped at 50 mₑ. A heavier mass is only rough, and the interpolation's noise can make it far too light.", "Coordinates of k are in the reciprocal axes of the conventional cell.", "The remaining notes are on the crystal's structure and ground state.", "In a crystal of molecules, the gap in r²SCAN+rVV10 was typically 35 to 45% narrower than by G₀W₀ in our tests."], "caution": "Some of these results are doubtful; see the notes after them.", "values": {"electron_mass_mₑ": 17, "electron_masses_by_direction_mₑ": {"along a": 6.2, "along b": "over 50", "normal to the ab plane": "over 50"}, "electron_density_of_states_mass_mₑ": 13, "effective_density_of_conduction_states_at_300_K_per_cm3": 1.2e+21, "conduction_bottom_at": "zone-boundary point k = (0.5, 0, −0.5)", "distance_to_the_next_conduction_band_eV": 0.0, "hole_mass_mₑ": 21, "hole_masses_by_direction_mₑ": {"along a": 7.3, "along b": "over 50", "normal to the ab plane": "over 50"}, "hole_density_of_states_mass_mₑ": 15, "effective_density_of_valence_states_at_300_K_per_cm3": 1.4e+21, "valence_top_at": "zone-boundary point k = (0.5, 0, 0)", "distance_to_the_next_valence_band_eV": 0.0}, "structure": {"cell": {"a": 6.201, "b": 12.662, "c": 9.881, "beta": 105.25}, "sites": [["N", "2a", 0.0354, -0.0016, 0.1156], ["N", "2a", 0.2955, 0.0325, 0.3605], ["H", "2a", 0.0112, 0.747, 0.0381], ["H", "2a", 0.0476, 0.2971, 0.2845], ["H", "2a", 0.0391, 0.1746, 0.477], ["H", "2a", 0.1449, 0.9357, 0.8836], ["H", "2a", 0.1591, 0.1774, 0.6615], ["H", "2a", 0.1823, 0.5257, 0.0823], ["H", "2a", 0.207, 0.4144, 0.2985], ["H", "2a", 0.1671, 0.29, 0.5598], ["H", "2a", 0.2161, 0.7441, 0.9439], ["H", "2a", 0.2551, 0.8255, 0.0925], ["H", "2a", 0.2792, 0.3016, 0.2128], ["H", "2a", 0.2488, 0.0112, 0.6741], ["H", "2a", 0.2415, 0.6859, 0.3535], ["H", "2a", 0.3252, 0.32, 0.9948], ["H", "2a", 0.3795, 0.9016, 0.613], ["H", "2a", 0.4516, 0.4465, 0.9845], ["H", "2a", 0.4095, 0.5297, 0.4779], ["H", "2a", 0.4137, 0.7876, 0.3159], ["H", "2a", 0.4151, 0.6628, 0.239], ["H", "2a", 0.4296, 0.211, 0.4471], ["Pd", "2a", 0.3301, 0.0766, 0.1718], ["C", "2a", 0.0301, 0.4598, 0.7811], ["C", "2a", 0.0159, 0.886, 0.9081], ["C", "2a", 0.1131, 0.4582, 1.0157], ["C", "2a", 0.1301, 0.7955, 1.0012], ["C", "2a", 0.1393, 0.3478, 0.2296], ["C", "2a", 0.1153, 0.9811, 0.3581], ["C", "2a", 0.179, 0.2042, 0.5603], ["C", "2a", 0.2961, 0.4021, 0.9623], ["C", "2a", 0.2932, 0.9767, 0.5842], ["C", "2a", 0.4048, 0.1712, 0.54], ["C", "2a", 0.4043, 0.7029, 0.335], ["C", "2a", 0.4161, 0.0527, 0.5075], ["O", "2a", 0.0817, 0.9506, 0.4784], ["O", "2a", 0.2093, 0.4004, 0.8074], ["Cl", "2a", 0.3307, 0.6552, 0.7333], ["Cl", "2a", 0.3363, 0.1207, 0.9471]], "relaxed_in": "r²SCAN+rVV10", "starting_structure": "a measured one from the Crystallography Open Database"}, "ground_state": {"method": "r²SCAN+rVV10", "program": "dft", "energy_above_hull_meV_per_atom": 197, "magnetic_order": "none"}, "notes_on_the_results": {"notes": ["Electrons, whose edge lies at the zone-boundary point k = (0.5, 0, −0.5): 6.24 mₑ along a, 120 along b and 160 normal to the ab plane, with a harmonic mean of 17.1. Their density-of-states mass, with all bands and valleys, is 13.3 mₑ. At the edge's own wavevector, the next band lies 0.02 eV higher. Among the states within 0.1 eV of the edge, that vertical distance falls to zero.", "The valence band comes within 0.02 eV of its top at the zone-boundary point k = (0.5, 0, −0.5) too.", "Holes, whose edge lies at the zone-boundary point k = (0.5, 0, 0): 7.28 mₑ along a, 170 along b and 380 normal to the ab plane, with a harmonic mean of 20.5. Their band comes within 0.02 eV of that edge at the zone-boundary point k = (0.5, 0, −0.5), where the gap counts as direct. Their density-of-states mass, with all bands and valleys, is 14.8 mₑ. At the edge's own wavevector, the next band lies 0.01 eV lower. Among the states within 0.1 eV of the edge, that vertical distance falls to zero.", "HSE06 puts the conduction bottom at zone-boundary point k = (0.5, 0, 0), so the electrons' masses may differ from these.", "The remaining notes are on the crystal's structure and ground state.", "Its volume ends 7% smaller than in the measured structure from which it began. The calculation leaves out thermal and zero-point expansion."], "on_the_method": {"known_error": "We have no test on crystals of molecules or on bands as narrow as its electrons' and holes', whose masses depend strongly on the functional, and whose real carriers often hop as small polarons."}}, "run_times": {"this_property": ["r²SCAN+rVV10 single point with band energies, 5 runs (78 atoms, 12 k-points): from 9 s (bands at 1 k-point) to 5.7 min (bands at 320 k-points) on 16 vCPUs, summing to 12 min.", "BoltzTraP2, band interpolation and Boltzmann transport (78 atoms, 12 bands, 89 irreducible k-points): 3 s on 4 vCPUs (AMD EPYC).", "Together these used 3.3 vCPU-hours."]}}